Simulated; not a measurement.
{"property": "hyperfine couplings of a paramagnetic defect, as ESR and ENDOR would see them", "host": "zinc-blende GaAs", "formula": "GaAs", "defect": "Rh on a site of Ga", "symbol": "Rh_Ga", "charge": 0, "spin_S": "1", "method": "HSE06 in the plane-wave PAW program VASP 6.6.1 (a patched build), in a supercell at a fixed spin. The starting structure and the spin came from an earlier search over sites, shapes and spins, in r²SCAN and HSE06 in our DFT code.", "no_result": "Its calculation didn't finish. So it has no couplings here, which says nothing of the real defect's.", "run_times": ["an HSE06 relaxation and hyperfine couplings in VASP, with no result as it passed its time limit: 60,004 s on 32 vCPUs (AMD EPYC).", "a rough start in PBEsol or PBEsol+U and an HSE06 relaxation of the other state, in VASP (216 atoms): 19,139 s on 32 vCPUs (Intel Xeon)."]}